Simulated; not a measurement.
{"formula": "Ba2Sb2O5", "space_group": "Pnma", "property": "electric field gradients and quadrupole couplings", "method": {"name": "r²SCAN", "program": "dft", "known_error": "In our tests on 74 crystals, 83 quadrupole couplings of various elements lay typically 10% from the measured ones, and within 25% four times in five, though small ones can be far off."}, "notes": ["The gradients are for atoms at rest. Vzz is the tensor's principal value of largest size. A coupling is the size of eQVzz/h, for the isotope's tabulated quadrupole moment Q (Stone, IAEA, INDC(NDS)-0833, 2021). A site's number counts its element's sites in the structure's order.", "Spin–orbit coupling is left out, which can move the gradients at and beside Sb. In our tests it moved some heavy elements' by next to nothing, and Bi's in Bi₂Se₃ by over half.", "The remaining notes are on the crystal's structure and ground state.", "The gap in r²SCAN is typically 20 to 30% too narrow, by our tests."], "caution": "The crystal's structure or ground state is in some doubt; see the notes after the results.", "values": {"sites": {"Ba1": {"Vzz_1e21_V_per_m2": 14.1, "asymmetry": 0.24, "isotope": "137Ba", "quadrupole_coupling_size_MHz": 80.4, "highest_NQR_line_MHz": 40.6}, "Ba2": {"Vzz_1e21_V_per_m2": 5.99, "asymmetry": 0.11, "isotope": "137Ba", "quadrupole_coupling_size_MHz": 34.2, "highest_NQR_line_MHz": 17.1}, "Sb1": {"Vzz_1e21_V_per_m2": -35.5, "asymmetry": 0.54, "Vzz_axis": "at 53° to its shortest bond (to O)", "isotope": "121Sb", "quadrupole_coupling_size_MHz": 466, "highest_NQR_line_MHz": 133}, "Sb2": {"Vzz_1e21_V_per_m2": -35.2, "asymmetry": 0.54, "Vzz_axis": "at 53° to its shortest bond (to O)", "isotope": "121Sb", "quadrupole_coupling_size_MHz": 462, "highest_NQR_line_MHz": 132}, "O1": {"Vzz_1e21_V_per_m2": 11.0, "asymmetry": 0.06, "isotope": "17O", "quadrupole_coupling_size_MHz": 6.81, "highest_NQR_line_MHz": 2.04}, "O2": {"Vzz_1e21_V_per_m2": 7.47, "asymmetry": 0.17, "isotope": "17O", "quadrupole_coupling_size_MHz": 4.62, "highest_NQR_line_MHz": 1.38}, "O3": {"Vzz_1e21_V_per_m2": 7.44, "asymmetry": 0.18, "isotope": "17O", "quadrupole_coupling_size_MHz": 4.61, "highest_NQR_line_MHz": 1.37}}}, "structure": {"cell": {"a": 14.55, "b": 6.387, "c": 8.101}, "sites": [["Ba", "4c", 0.0699, 0.25, 0.1248], ["Ba", "4c", 0.0748, 0.25, 0.6256], ["Sb", "4c", 0.3183, 0.25, 0.386], ["Sb", "4c", 0.3218, 0.25, 0.8672], ["O", "4c", 0.2843, 0.25, 0.6274], ["O", "8d", 0.0891, 0.5264, 0.3703], ["O", "8d", 0.0926, 0.5265, 0.8796]], "relaxed_in": "r²SCAN", "starting_structure": "a calculated one from the Materials Project"}, "ground_state": {"method": "r²SCAN", "program": "dft", "energy_above_hull_meV_per_atom": 0, "magnetic_order": "none"}, "notes_on_the_results": {"notes": ["By Löwdin's projections, Sb1's p orbital along the axis of Vzz holds 0.93 electrons, and the two across it 0.58 each on average; Sb2's p orbital along the axis of Vzz holds 0.93 electrons, and the two across it 0.58 each on average. These counts move charge from anions to cations, so they compare only between sites with like neighbours, and to about 0.03 electron. In our tests such counts followed large changes of a gradient, but not always those of about 10%.", "The remaining notes are on the crystal's structure and ground state.", "Learned potentials relaxed some other structures of this formula and put them higher, and DFT didn't calculate them, so one may still be lower."]}, "run_times": {"this_property": ["r²SCAN single point with electric field gradients (36 atoms, 60 k-points): 24 s on 16 vCPUs (AMD EPYC).", "r²SCAN single point (36 atoms, 60 k-points): 30 s on 16 vCPUs (AMD EPYC).", "Together these used 14 vCPU-minutes."]}}